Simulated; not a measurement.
{"property": "energy of a planar fault", "host": "SiC", "host_structure": "4H", "fault": "stacking fault (1,2) on (0 0 0 1)", "series": ["The stacking fault (1,2) on (0 0 0 1) in 4H crystals", "Planar faults in 4H-SiC"], "definition": "The energy is the excess over the perfect crystal, for each unit of the fault's area. The fault's numbers are Zhdanov's, counted towards the Si face.", "method": "r²SCAN, with plane waves and PAW, in a periodic cell of 38 atoms with no vacuum, and one fault in its 48 Å. The stacking defines the structure, so none was searched for. The atoms and the cell relaxed along the normal, keeping the threefold symmetry. The plane waves faded out smoothly about a cutoff of 390 eV, with Gaussian smearing of 0.01 eV, and energies are taken to zero width. It was relaxed on 9×9×1 k-points, and its energy is on 15×15×1. The DFT code's search for lower electronic states ran on each final structure, and included magnetic ones. HSE06, PBEsol and LDA repeated it as single points on r²SCAN's structures, at 390, 390 and 390 eV. The structures were scaled by 1.000 for PBEsol and 0.994 for LDA, which brings the pure host to that functional's own volume. HSE06 took the coarser mesh, and its energies add r²SCAN's change from that to the finer one. TASK gave band edges alone. There is no spin–orbit coupling, and no vibration or temperature. Neighbours are listed out to 2.30 Å, or to 1.22 times the nearest one's distance if that is more.", "known_errors": "Against measured intrinsic, I2 and single Shockley faults in 20 semiconductors, the median error was 10% (6 mJ/m²) in r²SCAN, 11% in HSE06, 18% in PBEsol and 29% in LDA. r²SCAN missed by a factor of 1.7 to 4.6 in ZnO, where it was low, and in GaN, InN, BeO, ZnS and ZnSe, where it was high. Other stackings' energies weren't checked. Cells half as long again moved 14 faults' energies by 1.2 mJ/m² (0.5%) on average, and at most by 9 (2.5%).", "fault_energy_mJ_per_m2": {"r2SCAN": 16.6, "HSE06": 13.4, "PBEsol": 14.5, "LDA": 15.3}, "agreement": "The methods agree on the sign. They span 3.2, or 21% of their mean size.", "band_edges": {"about": "These are one-electron levels of the repeated cell, with no exciton. Each shift is from the perfect crystal's edge, aligned by the atoms' potentials midway between faults, and a narrowing over the gap means that the bands overlap. r²SCAN looked for the edges at the crystal's valleys and along lines of the plane's zone, and the other functionals took its best k-points, which are in the cell's first two reciprocal vectors. A share is a level's within 4 Å of a fault's middle, where 16% of the atoms lie. A level that the fault binds weakly or repels depends on the faults' spacing, and on the field that their steps of potential leave between them. A shift away from the gap comes from the repetition, and a lone fault has none. Against 12 measured falls of an exciton's energy at stacking faults, HSE06's narrowing had a median error of 23% (0.03 eV). It was within 15% for six of seven faults in 4H-SiC and 78% too large for the (4,1) fault, and 31 to 52% too small in GaN, ZnO and GaAs. Other boundaries' levels weren't checked. Cells half as long again moved five narrowings by 0.02 eV (14%) on average, and more than doubled 3C-SiC's, which is polar.", "HSE06": {"perfect_gap_eV": 3.139, "narrowing_eV": -0.022, "last_filled_level": {"shift_eV": 0.009, "share_near_a_fault": 0.25, "k_in_the_plane": [0.0, 0.0]}, "first_empty_level": {"shift_eV": 0.031, "share_near_a_fault": 0.09, "k_in_the_plane": [0.5, 0.0]}}, "r2SCAN": {"perfect_gap_eV": 2.607, "narrowing_eV": -0.023, "last_filled_level": {"shift_eV": 0.008, "share_near_a_fault": 0.24, "k_in_the_plane": [0.0, 0.0]}, "first_empty_level": {"shift_eV": 0.031, "share_near_a_fault": 0.09, "k_in_the_plane": [0.5, 0.0]}}, "TASK": {"perfect_gap_eV": 2.961, "narrowing_eV": -0.024, "last_filled_level": {"shift_eV": 0.009, "share_near_a_fault": 0.24, "k_in_the_plane": [0.0, 0.0]}, "first_empty_level": {"shift_eV": 0.033, "share_near_a_fault": 0.08, "k_in_the_plane": [0.5, 0.0]}}, "agreement_on_the_narrowing": "The methods agree on the sign. They span 0.002, or 9% of their mean size."}, "rise_in_an_electron's_potential_energy_across_the_fault_towards_the_cation_face_eV": {"r2SCAN": 0.061, "HSE06": 0.061, "PBEsol": 0.06, "LDA": 0.06}, "at_the_fault_r2SCAN": {"energy_for_each_cell_of_the_plane_meV": 8.5, "area_of_that_cell_ang2": 8.2, "on_the_coarser_mesh_mJ_per_m2": 16.6, "expansion_along_the_normal_ang": 0.003, "layers_by_cubic_or_hexagonal_stacking": "chchchchchhchchchch", "nearest_inequivalent_atoms": [{"element": "C", "height_ang": -5.35, "stacking": "hexagonal", "neighbours_ang": "3 Si at 1.883, 1 Si at 1.895", "bader_charge_e": -2.89}, {"element": "Si", "height_ang": -4.73, "stacking": "cubic", "neighbours_ang": "3 C at 1.883, 1 C at 1.889", "bader_charge_e": 2.9}, {"element": "C", "height_ang": -2.84, "stacking": "cubic", "neighbours_ang": "4 Si at 1.887", "bader_charge_e": -2.89}, {"element": "Si", "height_ang": -2.21, "stacking": "hexagonal", "neighbours_ang": "3 C at 1.886, 1 C at 1.894", "bader_charge_e": 2.89}, {"element": "C", "height_ang": -0.31, "stacking": "hexagonal", "neighbours_ang": "3 Si at 1.885, 1 Si at 1.894", "bader_charge_e": -2.89}, {"element": "Si", "height_ang": 0.31, "stacking": "hexagonal", "neighbours_ang": "3 C at 1.885, 1 C at 1.895", "bader_charge_e": 2.89}, {"element": "C", "height_ang": 2.21, "stacking": "hexagonal", "neighbours_ang": "3 Si at 1.883, 1 Si at 1.895", "bader_charge_e": -2.89}, {"element": "Si", "height_ang": 2.83, "stacking": "cubic", "neighbours_ang": "3 C at 1.883, 1 C at 1.889", "bader_charge_e": 2.9}, {"element": "C", "height_ang": 4.72, "stacking": "cubic", "neighbours_ang": "4 Si at 1.887", "bader_charge_e": -2.9}, {"element": "Si", "height_ang": 5.35, "stacking": "hexagonal", "neighbours_ang": "3 C at 1.886, 1 C at 1.895", "bader_charge_e": 2.89}]}, "perfect_crystal_r2SCAN": {"space_group": "P6_3mc (186)", "unstrained_cell_to_which_the_indices_refer": {"a_ang": 3.078, "b_ang": 3.078, "c_ang": 10.076, "alpha": 90.0, "beta": 90.0, "gamma": 120.0}, "bulk_modulus_at_fixed_shape_and_sites_GPa": 227, "unstrained_gap_eV": 2.61, "atoms": [{"element": "C", "neighbours_ang": "3 Si at 1.883, 1 Si at 1.895", "bader_charge_e": -2.89}, {"element": "Si", "neighbours_ang": "3 C at 1.883, 1 C at 1.889", "bader_charge_e": 2.9}, {"element": "C", "neighbours_ang": "4 Si at 1.887", "bader_charge_e": -2.89}, {"element": "Si", "neighbours_ang": "3 C at 1.886, 1 C at 1.895", "bader_charge_e": 2.89}]}, "structure_r2SCAN": {"space_group": "R3m (160)", "cell_ang": [[3.078, 0.0, 0.0], [1.539, 2.665, 0.0], [-1.539, -0.888, 47.867]], "atoms_ang": ["Si 0.000 0.000 -0.002", "C 0.000 0.000 1.887", "Si 3.078 1.777 2.518", "C 3.078 1.777 4.413", "Si 0.000 0.000 5.036", "C 0.000 0.000 6.925", "Si 1.539 0.888 7.556", "C 1.539 0.888 9.451", "Si 0.000 0.000 10.074", "C 0.000 0.000 11.963", "Si 3.078 1.777 12.594", "C 3.078 1.777 14.489", "Si 0.000 0.000 15.112", "C 0.000 0.000 17.001", "Si 1.539 0.888 17.632", "C 1.539 0.888 19.527", "Si 0.000 0.000 20.150", "C 0.000 0.000 22.039", "Si 3.078 1.777 22.670", "C 3.078 1.777 24.564", "Si 0.000 0.000 25.194", "C 0.000 0.000 27.088", "Si 3.078 1.777 27.713", "C 3.078 1.777 29.601", "Si 1.539 0.888 30.232", "C 1.539 0.888 32.127", "Si 3.078 1.777 32.750", "C 3.078 1.777 34.639", "Si 0.000 0.000 35.270", "C 0.000 0.000 37.165", "Si 3.078 1.777 37.789", "C 3.078 1.777 39.677", "Si 1.539 0.888 40.308", "C 1.539 0.888 42.203", "Si 3.078 1.777 42.827", "C 3.078 1.777 44.716", "Si 0.000 0.000 45.346", "C 0.000 0.000 47.241"]}, "run_times": ["r²SCAN relaxation of the perfect crystal, in the DFT code (8 atoms): 12 s on 8 vCPUs (AMD EPYC).", "r²SCAN relaxation of a fault, with single points of it and of the perfect crystal, in the DFT code (38 atoms): 81 s on 16 vCPUs (AMD EPYC).", "HSE06 single points on r²SCAN's structures, in the DFT code (40 atoms): 16 s on one H200.", "PBEsol search for the perfect crystal's volume, in the DFT code (8 atoms): 4 s on 8 vCPUs (AMD EPYC).", "PBEsol single points on r²SCAN's structures, in the DFT code (38 atoms): 33 s on 16 vCPUs (AMD EPYC).", "LDA search for the perfect crystal's volume, in the DFT code (8 atoms): 5 s on 8 vCPUs (AMD EPYC).", "LDA single points on r²SCAN's structures, in the DFT code (38 atoms): 34 s on 16 vCPUs (AMD EPYC).", "TASK single points on r²SCAN's structures, in the DFT code (38 atoms): 71 s on 16 vCPUs (AMD EPYC)."]}